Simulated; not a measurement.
{"material": "amorphous Ca₀.₆Sr₀.₄O₁ on GaN", "family": "amorphous insulators on GaN and silicon carbide", "design": {"channel": "GaN", "host": "Ca", "guest": "Sr", "share": 0.4, "nitrogen": 0}, "what": "one periodic stack of partly crystallised Ca₀.₆Sr₀.₄O₁ and GaN(0001), with two interfaces", "formula": "Ca33Ga120Sr22H18N120O64", "method": "Quenched from the melt with the learned potential PET-MAD, and partly relaxed in r²SCAN with the channel's inner planes held. The barriers use this stack's line-up, HSE06 edges for the channel, and dielectric-dependent PBE0 edges for the vibrating glass. The channel is two mirrored halves, whose backs are capped with hydrogen and face each other across a gap.", "check_against_measurements": {"summary": "Barriers for holes were compared with 18 photoemission values from three groups, mostly of simple oxides on GaN. A change of insulator within one group's values was 0.63 eV off, against 1.03 eV for predicting no change, but among the metal oxides alone it was hardly better than predicting no change. Barriers for electrons failed the same check (1.6 eV off, no better than no change), and oxynitrides, the interface's own dipole and the other properties are unchecked.", "properties": {"barrier for holes": {"bar": "missed, with an error in a change of 0.63 eV, where 0.5 was allowed and predicting no change gives 1.03", "least_change_taken_as_resolved": "0.65 eV"}}, "failed": {"barrier for electrons": "an error in a change of 1.63 eV, against a bar of 0.50 and 1.60 for predicting no change"}}, "known_limit": "Against 12 measured cases on GaN and SiC, ten of this method's conduction edges were within about 0.8 eV, as often high as low. MgO's was about 3 eV too low, and that of an oxide of Al and Ti 1.5 eV too high. So a change in the barrier for electrons between insulators was no better than predicting none.", "caveats": ["By our own rule, a cell is partly crystallised if its cations' strongest Bragg peak is over half a perfect crystal's. Glassy ones have 0.15 to 0.4 of it, and some lie between.", "The hybrid's gaps of these glasses can miss those of real films by about 2 eV either way. Silica's is 9.9 eV against a measured 8.9 (Afanas'ev and Stesmans, 2000), and MgO's barriers on GaN are 2.3 eV for holes and 0.1 for electrons, against a measured 1.2 and 2.8 (Supardan and colleagues, 2019)."], "caution": "Some of these results are doubtful; see the notes after them.", "quench_ps": 13.8, "partly_crystallised": true, "strongest_bragg_peak_of_the_cations": 0.78, "barriers_ev": {"electrons": 0.823, "holes": 0.571}, "r2scan_gap_at_one_k_point_ev": 1.828, "largest_force_left_ev_angstrom": 0.73, "structure_from_learned_potential": {"lattice_angstrom": [[9.567, 5.524, 0.0], [-9.567, 5.524, 0.0], [0.0, 0.0, 51.995]], "sites_fractional": [["Ga", 0.0032, 0.501, 0.5324], ["Ga", 0.1804, 0.8509, 0.5418], ["Ga", 0.9909, 0.9963, 0.5416], ["Ga", 0.187, 0.3368, 0.5417], ["Ga", 0.3278, 0.6641, 0.5418], ["Ga", 0.3369, 0.1689, 0.5328], ["Ga", 0.5124, 0.5177, 0.5425], ["Ga", 0.6714, 0.8366, 0.5332], ["Ga", 0.5172, 0.003, 0.542], ["Ga", 0.6621, 0.332, 0.5425], ["Ga", 0.8503, 0.6675, 0.5419], ["Ga", 0.8453, 0.187, 0.5419], ["N", 0.1683, 0.6762, 0.5276], ["N", 0.3512, 0.0076, 0.5268], ["N", 0.1634, 0.1605, 0.5274], ["N", 0.3428, 0.5076, 0.5279], ["N", 0.4981, 0.8287, 0.5275], ["N", 0.502, 0.3437, 0.528], ["N", 0.6843, 0.6741, 0.5272], ["N", 0.834, 0.0121, 0.5274], ["N", 0.6738, 0.1738, 0.5281], ["N", 0.8307, 0.494, 0.527], ["N", 0.0079, 0.8392, 0.5283], ["N", 0.0189, 0.3402, 0.5269], ["Ga", 0.169, 0.67, 0.4894], ["Ga", 0.3355, 0.999, 0.4892], ["Ga", 0.1642, 0.1658, 0.4894], ["Ga", 0.3346, 0.501, 0.4905], ["Ga", 0.4979, 0.8327, 0.4895], ["Ga", 0.5026, 0.3369, 0.4897], ["Ga", 0.6687, 0.6656, 0.4895], ["Ga", 0.8352, 0.0034, 0.4894], ["Ga", 0.6674, 0.1676, 0.4907], ["Ga", 0.8307, 0.499, 0.4893], ["Ga", 0.0009, 0.834, 0.4907], ["Ga", 0.0021, 0.3319, 0.4892], ["N", 0.0, 0.5, 0.4774], ["N", 0.1667, 0.8333, 0.4774], ["N", 0.0, 0.0, 0.4774], ["N", 0.1667, 0.3333, 0.4774], ["N", 0.3333, 0.6667, 0.4774], ["N", 0.3333, 0.1667, 0.4774], ["N", 0.5, 0.5, 0.4774], ["N", 0.6667, 0.8333, 0.4774], ["N", 0.5, 0.0, 0.4774], ["N", 0.6667, 0.3333, 0.4774], ["N", 0.8333, 0.6667, 0.4774], ["N", 0.8333, 0.1667, 0.4774], ["Ga", 0.0, 0.5, 0.4397], ["Ga", 0.1667, 0.8333, 0.4397], ["Ga", 0.0, 0.0, 0.4397], ["Ga", 0.1667, 0.3333, 0.4397], ["Ga", 0.3333, 0.6667, 0.4397], ["Ga", 0.3333, 0.1667, 0.4397], ["Ga", 0.5, 0.5, 0.4397], ["Ga", 0.6667, 0.8333, 0.4397], ["Ga", 0.5, 0.0, 0.4397], ["Ga", 0.6667, 0.3333, 0.4397], ["Ga", 0.8333, 0.6667, 0.4397], ["Ga", 0.8333, 0.1667, 0.4397], ["N", 0.1667, 0.6667, 0.4274], ["N", 0.3333, 1.0, 0.4274], ["N", 0.1667, 0.1667, 0.4274], ["N", 0.3333, 0.5, 0.4274], ["N", 0.5, 0.8333, 0.4274], ["N", 0.5, 0.3333, 0.4274], ["N", 0.6667, 0.6667, 0.4274], ["N", 0.8333, 1.0, 0.4274], ["N", 0.6667, 0.1667, 0.4274], ["N", 0.8333, 0.5, 0.4274], ["N", 0.0, 0.8333, 0.4274], ["N", 1.0, 0.3333, 0.4274], ["Ga", 0.1667, 0.6667, 0.3898], ["Ga", 0.3333, 1.0, 0.3898], ["Ga", 0.1667, 0.1667, 0.3898], ["Ga", 0.3333, 0.5, 0.3898], ["Ga", 0.5, 0.8333, 0.3898], ["Ga", 0.5, 0.3333, 0.3898], ["Ga", 0.6667, 0.6667, 0.3898], ["Ga", 0.8333, 1.0, 0.3898], ["Ga", 0.6667, 0.1667, 0.3898], ["Ga", 0.8333, 0.5, 0.3898], ["Ga", 0.0, 0.8333, 0.3898], ["Ga", 1.0, 0.3333, 0.3898], ["N", 0.0, 0.5, 0.3775], ["N", 0.1667, 0.8333, 0.3775], ["N", 0.0, 0.0, 0.3775], ["N", 0.1667, 0.3333, 0.3775], ["N", 0.3333, 0.6667, 0.3775], ["N", 0.3333, 0.1667, 0.3775], ["N", 0.5, 0.5, 0.3775], ["N", 0.6667, 0.8333, 0.3775], ["N", 0.5, 0.0, 0.3775], ["N", 0.6667, 0.3333, 0.3775], ["N", 0.8333, 0.6667, 0.3775], ["N", 0.8333, 0.1667, 0.3775], ["Ga", 0.0, 0.5, 0.3398], ["Ga", 0.1667, 0.8333, 0.3398], ["Ga", 0.0, 0.0, 0.3398], ["Ga", 0.1667, 0.3333, 0.3398], ["Ga", 0.3333, 0.6667, 0.3398], ["Ga", 0.3333, 0.1667, 0.3398], ["Ga", 0.5, 0.5, 0.3398], ["Ga", 0.6667, 0.8333, 0.3398], ["Ga", 0.5, 0.0, 0.3398], ["Ga", 0.6667, 0.3333, 0.3398], ["Ga", 0.8333, 0.6667, 0.3398], ["Ga", 0.8333, 0.1667, 0.3398], ["N", 0.1667, 0.6667, 0.3275], ["N", 0.3333, 1.0, 0.3275], ["N", 0.1667, 0.1667, 0.3275], ["N", 0.3333, 0.5, 0.3275], ["N", 0.5, 0.8333, 0.3275], ["N", 0.5, 0.3333, 0.3275], ["N", 0.6667, 0.6667, 0.3275], ["N", 0.8333, 1.0, 0.3275], ["N", 0.6667, 0.1667, 0.3275], ["N", 0.8333, 0.5, 0.3275], ["N", 0.0, 0.8333, 0.3275], ["N", 1.0, 0.3333, 0.3275], ["H", 0.3333, 1.0, 0.3079], ["H", 0.1667, 0.1667, 0.3079], ["H", 0.3333, 0.5, 0.3079], ["H", 0.5, 0.8333, 0.3079], ["H", 0.6667, 0.6667, 0.3079], ["H", 0.6667, 0.1667, 0.3079], ["H", 0.8333, 0.5, 0.3079], ["H", 0.0, 0.8333, 0.3079], ["H", 1.0, 0.3333, 0.3079], ["Ga", 0.0038, 0.5, 0.0063], ["Ga", 0.1594, 0.8236, 0.9985], ["Ga", 0.9905, 0.9942, 0.9974], ["Ga", 0.167, 0.3301, 0.998], ["Ga", 0.3382, 0.6642, 0.9977], ["Ga", 0.3196, 0.1522, 0.9965], ["Ga", 0.4972, 0.4947, 0.9968], ["Ga", 0.6648, 0.832, 0.0097], ["Ga", 0.4997, 0.0019, 0.9952], ["Ga", 0.6605, 0.3285, 0.9977], ["Ga", 0.8371, 0.6697, 0.0081], ["Ga", 0.8296, 0.168, 0.9993], ["N", 0.1718, 0.6644, 0.0127], ["N", 0.3292, 0.9905, 0.0105], ["N", 0.158, 0.1589, 0.0112], ["N", 0.3351, 0.498, 0.0115], ["N", 0.4982, 0.8344, 0.0121], ["N", 0.4926, 0.3262, 0.0105], ["N", 0.6648, 0.662, 0.0127], ["N", 0.8315, 0.0011, 0.0132], ["N", 0.6629, 0.1665, 0.0118], ["N", 0.8328, 0.4985, 0.0121], ["N", 0.0009, 0.8368, 0.0135], ["N", 0.9995, 0.3312, 0.0125], ["Ga", 0.1695, 0.6686, 0.0503], ["Ga", 0.3339, 0.0001, 0.0483], ["Ga", 0.1668, 0.1661, 0.0487], ["Ga", 0.3333, 0.4995, 0.0489], ["Ga", 0.4958, 0.8343, 0.0502], ["Ga", 0.4978, 0.3313, 0.0483], ["Ga", 0.6638, 0.6632, 0.0517], ["Ga", 0.8369, 0.0034, 0.0508], ["Ga", 0.6652, 0.1658, 0.049], ["Ga", 0.8316, 0.4967, 0.0512], ["Ga", 0.0036, 0.8374, 0.0508], ["Ga", 0.0008, 0.3311, 0.0503], ["N", 0.0, 0.5, 0.0623], ["N", 0.1667, 0.8333, 0.0623], ["N", 0.0, 0.0, 0.0623], ["N", 0.1667, 0.3333, 0.0623], ["N", 0.3333, 0.6667, 0.0623], ["N", 0.3333, 0.1667, 0.0623], ["N", 0.5, 0.5, 0.0623], ["N", 0.6667, 0.8333, 0.0623], ["N", 0.5, 0.0, 0.0623], ["N", 0.6667, 0.3333, 0.0623], ["N", 0.8333, 0.6667, 0.0623], ["N", 0.8333, 0.1667, 0.0623], ["Ga", 0.0, 0.5, 0.0999], ["Ga", 0.1667, 0.8333, 0.0999], ["Ga", 0.0, 0.0, 0.0999], ["Ga", 0.1667, 0.3333, 0.0999], ["Ga", 0.3333, 0.6667, 0.0999], ["Ga", 0.3333, 0.1667, 0.0999], ["Ga", 0.5, 0.5, 0.0999], ["Ga", 0.6667, 0.8333, 0.0999], ["Ga", 0.5, 0.0, 0.0999], ["Ga", 0.6667, 0.3333, 0.0999], ["Ga", 0.8333, 0.6667, 0.0999], ["Ga", 0.8333, 0.1667, 0.0999], ["N", 0.1667, 0.6667, 0.1122], ["N", 0.3333, 1.0, 0.1122], ["N", 0.1667, 0.1667, 0.1122], ["N", 0.3333, 0.5, 0.1122], ["N", 0.5, 0.8333, 0.1122], ["N", 0.5, 0.3333, 0.1122], ["N", 0.6667, 0.6667, 0.1122], ["N", 0.8333, 1.0, 0.1122], ["N", 0.6667, 0.1667, 0.1122], ["N", 0.8333, 0.5, 0.1122], ["N", 0.0, 0.8333, 0.1122], ["N", 1.0, 0.3333, 0.1122], ["Ga", 0.1667, 0.6667, 0.1499], ["Ga", 0.3333, 1.0, 0.1499], ["Ga", 0.1667, 0.1667, 0.1499], ["Ga", 0.3333, 0.5, 0.1499], ["Ga", 0.5, 0.8333, 0.1499], ["Ga", 0.5, 0.3333, 0.1499], ["Ga", 0.6667, 0.6667, 0.1499], ["Ga", 0.8333, 1.0, 0.1499], ["Ga", 0.6667, 0.1667, 0.1499], ["Ga", 0.8333, 0.5, 0.1499], ["Ga", 0.0, 0.8333, 0.1499], ["Ga", 1.0, 0.3333, 0.1499], ["N", 0.0, 0.5, 0.1622], ["N", 0.1667, 0.8333, 0.1622], ["N", 0.0, 0.0, 0.1622], ["N", 0.1667, 0.3333, 0.1622], ["N", 0.3333, 0.6667, 0.1622], ["N", 0.3333, 0.1667, 0.1622], ["N", 0.5, 0.5, 0.1622], ["N", 0.6667, 0.8333, 0.1622], ["N", 0.5, 0.0, 0.1622], ["N", 0.6667, 0.3333, 0.1622], ["N", 0.8333, 0.6667, 0.1622], ["N", 0.8333, 0.1667, 0.1622], ["Ga", 0.0, 0.5, 0.1998], ["Ga", 0.1667, 0.8333, 0.1998], ["Ga", 0.0, 0.0, 0.1998], ["Ga", 0.1667, 0.3333, 0.1998], ["Ga", 0.3333, 0.6667, 0.1998], ["Ga", 0.3333, 0.1667, 0.1998], ["Ga", 0.5, 0.5, 0.1998], ["Ga", 0.6667, 0.8333, 0.1998], ["Ga", 0.5, 0.0, 0.1998], ["Ga", 0.6667, 0.3333, 0.1998], ["Ga", 0.8333, 0.6667, 0.1998], ["Ga", 0.8333, 0.1667, 0.1998], ["N", 0.1667, 0.6667, 0.2121], ["N", 0.3333, 1.0, 0.2121], ["N", 0.1667, 0.1667, 0.2121], ["N", 0.3333, 0.5, 0.2121], ["N", 0.5, 0.8333, 0.2121], ["N", 0.5, 0.3333, 0.2121], ["N", 0.6667, 0.6667, 0.2121], ["N", 0.8333, 1.0, 0.2121], ["N", 0.6667, 0.1667, 0.2121], ["N", 0.8333, 0.5, 0.2121], ["N", 0.0, 0.8333, 0.2121], ["N", 1.0, 0.3333, 0.2121], ["H", 0.3333, 1.0, 0.2317], ["H", 0.1667, 0.1667, 0.2317], ["H", 0.3333, 0.5, 0.2317], ["H", 0.5, 0.8333, 0.2317], ["H", 0.6667, 0.6667, 0.2317], ["H", 0.6667, 0.1667, 0.2317], ["H", 0.8333, 0.5, 0.2317], ["H", 0.0, 0.8333, 0.2317], ["H", 1.0, 0.3333, 0.2317], ["O", 0.8879, 0.2683, 0.5742], ["O", 0.9295, 0.9708, 0.575], ["Sr", 0.3078, 0.3534, 0.8183], ["Ca", 0.2513, 0.321, 0.652], ["O", 0.0378, 0.5326, 0.6799], ["Ca", 0.9825, 0.3819, 0.8144], ["O", 0.0881, 0.7556, 0.967], ["O", 0.0756, 0.5304, 0.853], ["Ca", 0.328, 0.4949, 0.9396], ["O", 0.6161, 0.3146, 0.5767], ["Sr", 0.9853, 0.6902, 0.8377], ["O", 0.4388, 0.2419, 0.8432], ["Ca", 0.1028, 0.9358, 0.9383], ["O", 0.1211, 0.9475, 0.8425], ["Ca", 0.3666, 0.5285, 0.5996], ["Sr", 0.5123, 0.1023, 0.7086], ["Ca", 0.3909, 0.5312, 0.7612], ["O", 0.7639, 0.4072, 0.9094], ["Ca", 0.0037, 0.1589, 0.9399], ["O", 0.164, 0.0929, 0.63], ["Ca", 0.2536, 0.955, 0.6518], ["O", 0.6052, 0.0046, 0.7384], ["O", 0.3998, 0.3694, 0.9046], ["O", 0.5583, 0.5868, 0.5754], ["O", 0.2411, 0.3207, 0.5745], ["O", 0.6815, 0.3555, 0.9633], ["O", 0.4363, 0.9239, 0.8065], ["Ca", 0.6828, 0.0454, 0.816], ["O", 0.4877, 0.7548, 0.6246], ["O", 0.8984, 0.1462, 0.7932], ["O", 0.9372, 0.9502, 0.9637], ["O", 0.4801, 0.408, 0.6292], ["Sr", 0.0264, 0.854, 0.6005], ["Sr", 0.8899, 0.0349, 0.8789], ["Ca", 0.3658, 0.8499, 0.5987], ["Ca", 0.0047, 0.0493, 0.8203], ["Ca", 0.4657, 0.3086, 0.9427], ["Sr", 0.2732, 0.6696, 0.8205], ["O", 0.8363, 0.1602, 0.9651], ["O", 0.7029, 0.8753, 0.6844], ["Ca", 0.6934, 0.1845, 0.5996], ["O", 0.3608, 0.6818, 0.9633], ["Sr", 0.1628, 0.4294, 0.7091], ["O", 0.1472, 0.419, 0.6273], ["O", 0.1057, 0.2192, 0.8522], ["Sr", 0.5998, 0.6432, 0.6562], ["Ca", 0.1542, 0.0841, 0.713], ["Ca", 0.0631, 0.555, 0.7596], ["Sr", 0.6326, 0.6883, 0.8253], ["Ca", 0.9307, 0.6375, 0.6569], ["Sr", 0.0303, 0.5286, 0.5979], ["Ca", 0.9347, 0.3242, 0.6556], ["Sr", 0.675, 0.9138, 0.9496], ["O", 0.0718, 0.8867, 0.6824], ["Ca", 0.1633, 0.7773, 0.7087], ["Ca", 0.7151, 0.2103, 0.9363], ["O", 0.7251, 0.2203, 0.6791], ["O", 0.0749, 0.0635, 0.9074], ["Ca", 0.2235, 0.7241, 0.9374], ["Sr", 0.3815, 0.8926, 0.7612], ["O", 0.2942, 0.1217, 0.962], ["Ca", 0.5171, 0.459, 0.7106], ["Ca", 0.6961, 0.5265, 0.6], ["Sr", 0.2443, 0.4538, 0.8751], ["Sr", 0.266, 0.6453, 0.655], ["Sr", 0.0261, 0.1903, 0.6], ["Ca", 0.6279, 0.3279, 0.6524], ["O", 0.2787, 0.6432, 0.5759], ["O", 0.147, 0.75, 0.6284], ["O", 0.4067, 0.5807, 0.8411], ["Sr", 0.5969, 0.9797, 0.6542], ["O", 0.0503, 0.6129, 0.8], ["O", 0.2868, 0.6692, 0.7382], ["O", 0.2872, 0.325, 0.7351], ["O", 0.9405, 0.3317, 0.7379], ["Sr", 0.9337, 0.9757, 0.6572], ["O", 0.776, 0.9317, 0.837], ["Ca", 0.7649, 0.1986, 0.7645], ["O", 0.3726, 0.5163, 0.6805], ["O", 0.5234, 0.5136, 0.9622], ["Sr", 0.8349, 0.7695, 0.7252], ["O", 0.8936, 0.6389, 0.5747], ["O", 0.8062, 0.7514, 0.6269], ["O", 0.7343, 0.561, 0.8413], ["O", 0.7379, 0.2677, 0.8042], ["O", 0.2309, 0.9172, 0.5746], ["O", 0.4797, 0.0968, 0.6299], ["O", 0.9644, 0.6435, 0.7312], ["O", 0.8242, 0.4287, 0.6283], ["Sr", 0.8341, 0.0997, 0.7101], ["Sr", 0.835, 0.5834, 0.9423], ["Ca", 0.5078, 0.778, 0.7126], ["Ca", 0.2232, 0.1302, 0.8738], ["O", 0.5885, 0.3183, 0.73], ["O", 0.2968, 0.0145, 0.733], ["O", 0.5296, 0.0089, 0.9608], ["O", 0.0393, 0.7199, 0.9157], ["O", 0.9679, 0.0237, 0.7345], ["Ca", 0.6274, 0.3811, 0.8137], ["Ca", 0.313, 0.0443, 0.8192], ["Ca", 0.0772, 0.2079, 0.7653], ["O", 0.1877, 0.5385, 0.9133], ["Sr", 0.5942, 0.407, 0.877], ["O", 0.4994, 0.4432, 0.7881], ["O", 0.3706, 0.8694, 0.6813], ["O", 0.5783, 0.6493, 0.7332], ["O", 0.1685, 0.3319, 0.9636], ["Ca", 0.9986, 0.5281, 0.894], ["O", 0.5636, 0.9843, 0.5753], ["O", 0.1908, 0.4457, 0.7885], ["Sr", 0.3755, 0.2013, 0.6002], ["O", 0.2146, 0.1399, 0.7914], ["Ca", 0.8236, 0.4367, 0.7105], ["Ca", 0.7026, 0.8615, 0.6013], ["Ca", 0.3978, 0.2398, 0.7591], ["O", 0.802, 0.0704, 0.6251], ["O", 0.7811, 0.0644, 0.9154], ["O", 0.7118, 0.5238, 0.6806], ["O", 0.053, 0.215, 0.6797]]}, "structure_after_r2scan": {"lattice_angstrom": [[9.567, 5.524, 0.0], [-9.567, 5.524, 0.0], [0.0, 0.0, 51.995]], "sites_fractional": [["Ga", 0.0007, 0.5004, 0.5332], ["Ga", 0.1757, 0.8488, 0.5419], ["Ga", 0.9867, 0.9933, 0.5416], ["Ga", 0.1815, 0.3335, 0.5419], ["Ga", 0.3237, 0.6614, 0.542], ["Ga", 0.3343, 0.1678, 0.5335], ["Ga", 0.5082, 0.5159, 0.5424], ["Ga", 0.6691, 0.8354, 0.5342], ["Ga", 0.5121, 0.9995, 0.5421], ["Ga", 0.6576, 0.3288, 0.5427], ["Ga", 0.8449, 0.6642, 0.542], ["Ga", 0.8406, 0.1841, 0.5418], ["N", 0.1654, 0.675, 0.5275], ["N", 0.3471, 0.0058, 0.5271], ["N", 0.1605, 0.1582, 0.5275], ["N", 0.3381, 0.5044, 0.528], ["N", 0.4954, 0.8262, 0.5277], ["N", 0.499, 0.3423, 0.5279], ["N", 0.6804, 0.6724, 0.5274], ["N", 0.8311, 0.0103, 0.5272], ["N", 0.6691, 0.1705, 0.5282], ["N", 0.8276, 0.4915, 0.5272], ["N", 0.0033, 0.836, 0.5283], ["N", 0.0146, 0.3387, 0.5272], ["Ga", 0.1685, 0.6698, 0.4897], ["Ga", 0.3354, 0.9991, 0.4896], ["Ga", 0.1639, 0.1654, 0.4897], ["Ga", 0.3341, 0.5007, 0.4907], ["Ga", 0.4977, 0.8323, 0.4898], ["Ga", 0.502, 0.3367, 0.4899], ["Ga", 0.6686, 0.6658, 0.4898], ["Ga", 0.8345, 0.0031, 0.4896], ["Ga", 0.6669, 0.1673, 0.4908], ["Ga", 0.8304, 0.4987, 0.4896], ["Ga", 0.0004, 0.8336, 0.4908], ["Ga", 0.002, 0.332, 0.4896], ["N", 0.0, 0.5, 0.4774], ["N", 0.1667, 0.8333, 0.4774], ["N", 0.0, 0.0, 0.4774], ["N", 0.1667, 0.3333, 0.4774], ["N", 0.3333, 0.6667, 0.4774], ["N", 0.3333, 0.1667, 0.4774], ["N", 0.5, 0.5, 0.4774], ["N", 0.6667, 0.8333, 0.4774], ["N", 0.5, 0.0, 0.4774], ["N", 0.6667, 0.3333, 0.4774], ["N", 0.8333, 0.6667, 0.4774], ["N", 0.8333, 0.1667, 0.4774], ["Ga", 0.0, 0.5, 0.4397], ["Ga", 0.1667, 0.8333, 0.4397], ["Ga", 0.0, 0.0, 0.4397], ["Ga", 0.1667, 0.3333, 0.4397], ["Ga", 0.3333, 0.6667, 0.4397], ["Ga", 0.3333, 0.1667, 0.4397], ["Ga", 0.5, 0.5, 0.4397], ["Ga", 0.6667, 0.8333, 0.4397], ["Ga", 0.5, 0.0, 0.4397], ["Ga", 0.6667, 0.3333, 0.4397], ["Ga", 0.8333, 0.6667, 0.4397], ["Ga", 0.8333, 0.1667, 0.4397], ["N", 0.1667, 0.6667, 0.4274], ["N", 0.3333, 1.0, 0.4274], ["N", 0.1667, 0.1667, 0.4274], ["N", 0.3333, 0.5, 0.4274], ["N", 0.5, 0.8333, 0.4274], ["N", 0.5, 0.3333, 0.4274], ["N", 0.6667, 0.6667, 0.4274], ["N", 0.8333, 1.0, 0.4274], ["N", 0.6667, 0.1667, 0.4274], ["N", 0.8333, 0.5, 0.4274], ["N", 0.0, 0.8333, 0.4274], ["N", 1.0, 0.3333, 0.4274], ["Ga", 0.1667, 0.6667, 0.3898], ["Ga", 0.3333, 1.0, 0.3898], ["Ga", 0.1667, 0.1667, 0.3898], ["Ga", 0.3333, 0.5, 0.3898], ["Ga", 0.5, 0.8333, 0.3898], ["Ga", 0.5, 0.3333, 0.3898], ["Ga", 0.6667, 0.6667, 0.3898], ["Ga", 0.8333, 1.0, 0.3898], ["Ga", 0.6667, 0.1667, 0.3898], ["Ga", 0.8333, 0.5, 0.3898], ["Ga", 0.0, 0.8333, 0.3898], ["Ga", 1.0, 0.3333, 0.3898], ["N", 0.0, 0.5, 0.3775], ["N", 0.1667, 0.8333, 0.3775], ["N", 0.0, 0.0, 0.3775], ["N", 0.1667, 0.3333, 0.3775], ["N", 0.3333, 0.6667, 0.3775], ["N", 0.3333, 0.1667, 0.3775], ["N", 0.5, 0.5, 0.3775], ["N", 0.6667, 0.8333, 0.3775], ["N", 0.5, 0.0, 0.3775], ["N", 0.6667, 0.3333, 0.3775], ["N", 0.8333, 0.6667, 0.3775], ["N", 0.8333, 0.1667, 0.3775], ["Ga", 0.0, 0.5, 0.3398], ["Ga", 0.1667, 0.8333, 0.3398], ["Ga", 0.0, 0.0, 0.3398], ["Ga", 0.1667, 0.3333, 0.3398], ["Ga", 0.3333, 0.6667, 0.3398], ["Ga", 0.3333, 0.1667, 0.3398], ["Ga", 0.5, 0.5, 0.3398], ["Ga", 0.6667, 0.8333, 0.3398], ["Ga", 0.5, 0.0, 0.3398], ["Ga", 0.6667, 0.3333, 0.3398], ["Ga", 0.8333, 0.6667, 0.3398], ["Ga", 0.8333, 0.1667, 0.3398], ["N", 0.1667, 0.6667, 0.3275], ["N", 0.3333, 1.0, 0.3275], ["N", 0.1667, 0.1667, 0.3275], ["N", 0.3333, 0.5, 0.3275], ["N", 0.5, 0.8333, 0.3275], ["N", 0.5, 0.3333, 0.3275], ["N", 0.6667, 0.6667, 0.3275], ["N", 0.8333, 1.0, 0.3275], ["N", 0.6667, 0.1667, 0.3275], ["N", 0.8333, 0.5, 0.3275], ["N", 0.0, 0.8333, 0.3275], ["N", 1.0, 0.3333, 0.3275], ["H", 0.3333, 1.0, 0.3079], ["H", 0.1667, 0.1667, 0.3079], ["H", 0.3333, 0.5, 0.3079], ["H", 0.5, 0.8333, 0.3079], ["H", 0.6667, 0.6667, 0.3079], ["H", 0.6667, 0.1667, 0.3079], ["H", 0.8333, 0.5, 0.3079], ["H", 0.0, 0.8333, 0.3079], ["H", 1.0, 0.3333, 0.3079], ["Ga", 0.0003, 0.5002, 0.0058], ["Ga", 0.1497, 0.82, 0.0], ["Ga", 0.9898, 0.9987, 0.9981], ["Ga", 0.1746, 0.3326, 0.9973], ["Ga", 0.3317, 0.6649, 0.9983], ["Ga", 0.3129, 0.1428, 0.9973], ["Ga", 0.5025, 0.5007, 0.9964], ["Ga", 0.6691, 0.8296, 0.0079], ["Ga", 0.5026, 0.9994, 0.9961], ["Ga", 0.6554, 0.3276, 0.9985], ["Ga", 0.8628, 0.6762, 0.0008], ["Ga", 0.8325, 0.174, 0.9987], ["N", 0.1679, 0.6652, 0.0136], ["N", 0.3287, 0.9854, 0.0106], ["N", 0.1584, 0.1614, 0.0116], ["N", 0.3387, 0.5023, 0.0114], ["N", 0.5, 0.83, 0.0117], ["N", 0.4859, 0.3247, 0.0104], ["N", 0.6796, 0.6643, 0.0105], ["N", 0.8293, 0.005, 0.0128], ["N", 0.6642, 0.1679, 0.012], ["N", 0.8294, 0.4952, 0.0126], ["N", 0.0046, 0.8472, 0.0148], ["N", 0.0061, 0.335, 0.0118], ["Ga", 0.1687, 0.6683, 0.0507], ["Ga", 0.3333, 0.9987, 0.0485], ["Ga", 0.166, 0.1658, 0.0488], ["Ga", 0.3337, 0.4998, 0.0487], ["Ga", 0.4971, 0.8337, 0.0498], ["Ga", 0.4964, 0.3311, 0.0483], ["Ga", 0.6673, 0.6627, 0.0499], ["Ga", 0.836, 0.0033, 0.0504], ["Ga", 0.6659, 0.1665, 0.049], ["Ga", 0.8308, 0.4983, 0.0506], ["Ga", 0.0011, 0.8361, 0.051], ["Ga", 0.0016, 0.3318, 0.0498], ["N", 0.0, 0.5, 0.0623], ["N", 0.1667, 0.8333, 0.0623], ["N", 0.0, 0.0, 0.0623], ["N", 0.1667, 0.3333, 0.0623], ["N", 0.3333, 0.6667, 0.0623], ["N", 0.3333, 0.1667, 0.0623], ["N", 0.5, 0.5, 0.0623], ["N", 0.6667, 0.8333, 0.0623], ["N", 0.5, 0.0, 0.0623], ["N", 0.6667, 0.3333, 0.0623], ["N", 0.8333, 0.6667, 0.0623], ["N", 0.8333, 0.1667, 0.0623], ["Ga", 0.0, 0.5, 0.0999], ["Ga", 0.1667, 0.8333, 0.0999], ["Ga", 0.0, 0.0, 0.0999], ["Ga", 0.1667, 0.3333, 0.0999], ["Ga", 0.3333, 0.6667, 0.0999], ["Ga", 0.3333, 0.1667, 0.0999], ["Ga", 0.5, 0.5, 0.0999], ["Ga", 0.6667, 0.8333, 0.0999], ["Ga", 0.5, 0.0, 0.0999], ["Ga", 0.6667, 0.3333, 0.0999], ["Ga", 0.8333, 0.6667, 0.0999], ["Ga", 0.8333, 0.1667, 0.0999], ["N", 0.1667, 0.6667, 0.1122], ["N", 0.3333, 1.0, 0.1122], ["N", 0.1667, 0.1667, 0.1122], ["N", 0.3333, 0.5, 0.1122], ["N", 0.5, 0.8333, 0.1122], ["N", 0.5, 0.3333, 0.1122], ["N", 0.6667, 0.6667, 0.1122], ["N", 0.8333, 1.0, 0.1122], ["N", 0.6667, 0.1667, 0.1122], ["N", 0.8333, 0.5, 0.1122], ["N", 0.0, 0.8333, 0.1122], ["N", 1.0, 0.3333, 0.1122], ["Ga", 0.1667, 0.6667, 0.1499], ["Ga", 0.3333, 1.0, 0.1499], ["Ga", 0.1667, 0.1667, 0.1499], ["Ga", 0.3333, 0.5, 0.1499], ["Ga", 0.5, 0.8333, 0.1499], ["Ga", 0.5, 0.3333, 0.1499], ["Ga", 0.6667, 0.6667, 0.1499], ["Ga", 0.8333, 1.0, 0.1499], ["Ga", 0.6667, 0.1667, 0.1499], ["Ga", 0.8333, 0.5, 0.1499], ["Ga", 0.0, 0.8333, 0.1499], ["Ga", 1.0, 0.3333, 0.1499], ["N", 0.0, 0.5, 0.1622], ["N", 0.1667, 0.8333, 0.1622], ["N", 0.0, 0.0, 0.1622], ["N", 0.1667, 0.3333, 0.1622], ["N", 0.3333, 0.6667, 0.1622], ["N", 0.3333, 0.1667, 0.1622], ["N", 0.5, 0.5, 0.1622], ["N", 0.6667, 0.8333, 0.1622], ["N", 0.5, 0.0, 0.1622], ["N", 0.6667, 0.3333, 0.1622], ["N", 0.8333, 0.6667, 0.1622], ["N", 0.8333, 0.1667, 0.1622], ["Ga", 0.0, 0.5, 0.1998], ["Ga", 0.1667, 0.8333, 0.1998], ["Ga", 0.0, 0.0, 0.1998], ["Ga", 0.1667, 0.3333, 0.1998], ["Ga", 0.3333, 0.6667, 0.1998], ["Ga", 0.3333, 0.1667, 0.1998], ["Ga", 0.5, 0.5, 0.1998], ["Ga", 0.6667, 0.8333, 0.1998], ["Ga", 0.5, 0.0, 0.1998], ["Ga", 0.6667, 0.3333, 0.1998], ["Ga", 0.8333, 0.6667, 0.1998], ["Ga", 0.8333, 0.1667, 0.1998], ["N", 0.1667, 0.6667, 0.2121], ["N", 0.3333, 1.0, 0.2121], ["N", 0.1667, 0.1667, 0.2121], ["N", 0.3333, 0.5, 0.2121], ["N", 0.5, 0.8333, 0.2121], ["N", 0.5, 0.3333, 0.2121], ["N", 0.6667, 0.6667, 0.2121], ["N", 0.8333, 1.0, 0.2121], ["N", 0.6667, 0.1667, 0.2121], ["N", 0.8333, 0.5, 0.2121], ["N", 0.0, 0.8333, 0.2121], ["N", 1.0, 0.3333, 0.2121], ["H", 0.3333, 1.0, 0.2317], ["H", 0.1667, 0.1667, 0.2317], ["H", 0.3333, 0.5, 0.2317], ["H", 0.5, 0.8333, 0.2317], ["H", 0.6667, 0.6667, 0.2317], ["H", 0.6667, 0.1667, 0.2317], ["H", 0.8333, 0.5, 0.2317], ["H", 0.0, 0.8333, 0.2317], ["H", 1.0, 0.3333, 0.2317], ["O", 0.8754, 0.2599, 0.5744], ["O", 0.9182, 0.9621, 0.5746], ["Sr", 0.2588, 0.3267, 0.8177], ["Ca", 0.2263, 0.3062, 0.6523], ["O", 0.0143, 0.5195, 0.68], ["Ca", 0.9304, 0.3505, 0.8147], ["O", 0.0081, 0.705, 0.9746], ["O", 0.0235, 0.4986, 0.8546], ["Ca", 0.3234, 0.5152, 0.9386], ["O", 0.603, 0.3059, 0.5764], ["Sr", 0.9317, 0.6555, 0.8374], ["O", 0.3789, 0.2075, 0.8438], ["Ca", 0.0668, 0.9216, 0.938], ["O", 0.0682, 0.9131, 0.8407], ["Ca", 0.351, 0.5175, 0.5998], ["Sr", 0.4801, 0.0825, 0.7084], ["Ca", 0.3561, 0.5089, 0.7611], ["O", 0.7029, 0.3816, 0.9085], ["Ca", 0.0164, 0.2112, 0.9349], ["O", 0.1427, 0.0794, 0.6302], ["Ca", 0.2301, 0.9376, 0.6523], ["O", 0.5723, 0.9856, 0.7381], ["O", 0.3655, 0.3848, 0.9077], ["O", 0.5474, 0.5843, 0.5755], ["O", 0.2265, 0.312, 0.5749], ["O", 0.6535, 0.3479, 0.9641], ["O", 0.3879, 0.8926, 0.8063], ["Ca", 0.6321, 0.0169, 0.8162], ["O", 0.4676, 0.7413, 0.6247], ["O", 0.8572, 0.125, 0.7929], ["O", 0.9226, 0.9435, 0.9652], ["O", 0.4596, 0.3965, 0.6287], ["Sr", 0.0097, 0.8431, 0.601], ["Sr", 0.8544, 0.0201, 0.8784], ["Ca", 0.3494, 0.8408, 0.599], ["Ca", 0.953, 0.0197, 0.8188], ["Ca", 0.3964, 0.2932, 0.9449], ["Sr", 0.2221, 0.6371, 0.8206], ["O", 0.8542, 0.1887, 0.9644], ["O", 0.6753, 0.8572, 0.6842], ["Ca", 0.6783, 0.1746, 0.5998], ["O", 0.3027, 0.6683, 0.9642], ["Sr", 0.1327, 0.4106, 0.7092], ["O", 0.1261, 0.4059, 0.6273], ["O", 0.0571, 0.1892, 0.8511], ["Sr", 0.5755, 0.6271, 0.6564], ["Ca", 0.1227, 0.0605, 0.7134], ["Ca", 0.0267, 0.5306, 0.7598], ["Sr", 0.5817, 0.6613, 0.828], ["Ca", 0.9054, 0.6237, 0.6575], ["Sr", 0.0119, 0.5149, 0.5989], ["Ca", 0.9097, 0.3089, 0.656], ["Sr", 0.7095, 0.9416, 0.9494], ["O", 0.0434, 0.8648, 0.6816], ["Ca", 0.1292, 0.7483, 0.7082], ["Ca", 0.6907, 0.2075, 0.9376], ["O", 0.6978, 0.2044, 0.6792], ["O", 0.0503, 0.0547, 0.9073], ["Ca", 0.1228, 0.6474, 0.9417], ["Sr", 0.3473, 0.8695, 0.7604], ["O", 0.2641, 0.086, 0.9636], ["Ca", 0.4841, 0.4388, 0.7104], ["Ca", 0.6795, 0.5159, 0.6003], ["Sr", 0.186, 0.4174, 0.8761], ["Sr", 0.2426, 0.6298, 0.655], ["Sr", 0.0087, 0.1781, 0.6006], ["Ca", 0.6051, 0.3131, 0.6523], ["O", 0.267, 0.6357, 0.5756], ["O", 0.1281, 0.7369, 0.6279], ["O", 0.3527, 0.5475, 0.8429], ["Sr", 0.5738, 0.9651, 0.6543], ["O", 0.9947, 0.573, 0.8005], ["O", 0.2506, 0.6485, 0.7369], ["O", 0.2537, 0.3039, 0.7347], ["O", 0.9052, 0.3093, 0.7381], ["Sr", 0.9094, 0.9609, 0.6575], ["O", 0.7288, 0.9076, 0.8376], ["Ca", 0.7246, 0.1785, 0.7645], ["O", 0.3456, 0.4998, 0.6804], ["O", 0.519, 0.5272, 0.9613], ["Sr", 0.8012, 0.7478, 0.7251], ["O", 0.8794, 0.6305, 0.575], ["O", 0.7854, 0.737, 0.627], ["O", 0.6806, 0.5293, 0.8431], ["O", 0.6855, 0.2362, 0.8048], ["O", 0.2186, 0.9136, 0.5749], ["O", 0.4589, 0.0815, 0.6295], ["O", 0.9317, 0.6228, 0.7311], ["O", 0.8017, 0.4135, 0.6281], ["Sr", 0.8021, 0.0807, 0.7103], ["Sr", 0.7501, 0.5567, 0.9399], ["Ca", 0.4761, 0.7579, 0.7121], ["Ca", 0.1712, 0.0886, 0.8701], ["O", 0.5552, 0.2989, 0.7297], ["O", 0.2674, 0.997, 0.7335], ["O", 0.5466, 0.0095, 0.9626], ["O", 0.9815, 0.6864, 0.9179], ["O", 0.9346, 0.0021, 0.734], ["Ca", 0.5771, 0.3508, 0.815], ["Ca", 0.2616, 0.0128, 0.8173], ["Ca", 0.0373, 0.1863, 0.7646], ["O", 0.1012, 0.4625, 0.918], ["Sr", 0.5334, 0.3793, 0.8779], ["O", 0.4561, 0.4175, 0.7888], ["O", 0.3447, 0.8535, 0.681], ["O", 0.544, 0.628, 0.733], ["O", 0.2027, 0.3276, 0.9629], ["Ca", 0.9313, 0.4871, 0.8944], ["O", 0.5499, 0.975, 0.5755], ["O", 0.1544, 0.4292, 0.7878], ["Sr", 0.3554, 0.1864, 0.6008], ["O", 0.1692, 0.115, 0.7908], ["Ca", 0.7896, 0.4162, 0.7107], ["Ca", 0.6811, 0.8461, 0.6017], ["Ca", 0.3629, 0.2184, 0.7587], ["O", 0.7816, 0.0568, 0.6251], ["O", 0.7793, 0.0881, 0.9145], ["O", 0.6849, 0.5064, 0.6805], ["O", 0.0242, 0.1993, 0.6793]]}, "definitions": "The barrier for holes is the channel's valence edge less the insulator's, and that for electrons is the insulator's conduction edge less the channel's. By our own rule, the glass's valence edge passes over one filled level for every 20 anions, which in oxides usually puts it 0.2 to 0.7 eV under the highest, and with nitrogen can put it further. Its conduction edge passes over up to as many empty levels that are spread over fewer than ten atoms.", "notes_on_the_results": {"caveats": ["Half or more of this design's stacks partly crystallised, so its mean barriers aren't those of a wholly amorphous insulator."]}, "run_times": ["r²SCAN and HSE06 on the channel's crystal (4 atoms): 11 s on 16 vCPUs (Intel Xeon).", "melt, quench and vibrations of the glass with PET-MAD, 6 runs (110 atoms): 2,472 to 2,746 s each on 4 vCPUs (AMD EPYC).", "r²SCAN relaxation of the glass in the DFT code, 6 runs (110 atoms): 122 to 479 s each on 16 vCPUs (AMD EPYC, Intel Xeon).", "levels of the glass in the DFT code, once with HSE06 and twice with dielectric-dependent PBE0, 6 runs (110 atoms): 373 to 615 s each on 16 vCPUs (AMD EPYC, Intel Xeon).", "melt and quench of the insulator on the channel with PET-MAD, 10 runs (287 atoms): 620 to 2,067 s each on 16 vCPUs (AMD EPYC, Intel Xeon).", "r²SCAN relaxation of the stack in the DFT code, 10 runs (377 atoms): 573 to 1,447 s each on 16 vCPUs (AMD EPYC, Intel Xeon)."]}